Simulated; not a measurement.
{"formula": "KReO2F4", "space_group": "P-42_1m", "property": "relaxed structure and formation energy", "method": {"name": "r²SCAN+rVV10", "program": "our DFT code", "known_error": "On layered crystals in our tests, it missed measured formation enthalpies by 0.08 eV per atom and volumes by 1.9% on average; but in 131 F-rich crystals, r²SCAN+rVV10, mostly without a U, made every volume smaller than the measured one, by 6% on average. Its competing phases and elements may have used any of our builds. Put on one zero, their energies agreed within 0.13 meV per atom in nine of ten, but about one magnetic run in fifty ended in another state."}, "notes": ["The values with spin–orbit coupling rest on a further run, with no atom moved. All the others leave it out. In our tests on six compounds, our DFT code and VASP differed by 0.01 eV per atom on average in the coupling's effect on the formation energy.", "The hull is built from a list of measured and predicted phases of these elements, in the same method. Most of those were relaxed by a learned potential and then loosely by DFT, which in a few left the potential's cell as it was.", "In our tests the cohesive energies of 22 transition metals missed by 0.4 eV per atom on average, and a compound carries its elements' errors in proportion.", "A label such as F1 counts that element's sites, in the structure's order.", "The formation energy is relative to bcc K, hcp Re, O₂ molecules and F₂ molecules.", "Our list of phases has no other structure of this formula, so none was compared.", "The gap of a halide in r²SCAN+rVV10 is typically 25 to 35% too narrow, by our tests.", "With spin–orbit coupling a gap in r²SCAN+rVV10 is usually too narrow, so it needn't be nearer the real one than the gap without."], "structure": {"cell": {"a": 5.419, "c": 9.4}, "sites": [["K", "2c", 0, 0.5, 0.1059], ["Re", "2c", 0, 0.5, 0.6904], ["O", "4e", 0.1726, 0.6726, 0.5794], ["F", "4e", 0.1624, 0.6624, 0.8587], ["F", "4e", 0.2593, 0.7593, 0.276]], "relaxed_in": "r²SCAN+rVV10", "before_relaxation": {"source": "a calculated one, made by putting other elements into a structure from the Materials Project or the Crystallography Open Database and relaxing it with the learned potential PET-OMat", "space_group": "P-42_1m", "cell": {"a": 5.67, "c": 10.282}, "sites": [["K", "2c", 0, 0.5, 0.1054], ["Re", "2c", 0, 0.5, 0.7185], ["O", "4e", 0.167, 0.667, 0.6143], ["F", "4e", 0.1589, 0.6589, 0.8732], ["F", "4e", 0.2652, 0.7652, 0.2529]]}}, "values": {"formation_energy_eV_per_atom": -2.445, "energy_above_hull_meV_per_atom": 0, "cohesive_energy_eV_per_atom": 4.72, "band_gap_eV": 3.82, "gap_is_direct": true, "least_direct_gap_eV": 3.82, "density_g_per_cm3": 4.01, "volume_Å3_per_atom": 17.25, "magnetic_order": "none", "formation_energy_with_spin_orbit_eV_per_atom": -2.435, "band_gap_with_spin_orbit_eV": 3.7, "least_direct_gap_with_spin_orbit_eV": 3.7, "dimensions_of_bonding": 2, "is_polar": false, "nearest_neighbours_Å": {"Re–O": 1.68, "Re–F": 1.87, "K–F": 2.55}, "neighbours": {"K": "6 F (2 at 2.55, 2 at 2.61 and 2 at 2.64 Å)", "Re": "2 O at 1.68 Å (103° apart) and 4 F (2 at 1.87 and 2 at 2.01 Å) [ReO₂F₄ octahedron, uneven bonds, angles 76 to 103°]", "O": "1 Re at 1.68 Å", "F1": "1 Re at 2.01 Å and 2 K at 2.61 and 2.64 Å", "F2": "1 Re at 1.87 Å and 1 K at 2.55 Å"}, "shortest_distances_of_other_pairs_Å": {"K–Re": 3.91}, "lowest_mixture_of_other_formulas": [{"formula": "KRe2O4F7", "space_group": "P2/c", "share_of_atoms": 0.875, "formation_energy_eV_per_atom": -2.362, "structure_is_from": "the Materials Project"}, {"formula": "KF", "space_group": "Fm-3m", "share_of_atoms": 0.125, "formation_energy_eV_per_atom": -2.967, "structure_is_from": "the Materials Project"}], "energy_above_that_mixture_meV_per_atom": -7}, "notes_on_the_results": {"notes": ["DFT reaches this structure both by itself and after a learned potential has taken the relaxation's first steps. No distortion of lower symmetry was looked for, except any that an order of spins or orbitals brings, so the crystal may be unstable against one.", "The strongest bonds, judged by their lengths, form layers, and the shortest contact between those is O–F at 2.93 Å.", "The relaxed crystal is itself among the listed phases, one built by analogy with a form of RbReO₂F₄.", "No moments survive from a start with parallel spins.", "The band gap is direct, at A. The valence bands are as high at Z, to within 0.01 eV. The conduction bands are as low at M, to within 0.01 eV."]}, "run_times": {"relaxation_and_ground_state": ["Our DFT code, r²SCAN+rVV10 single point, 3 runs (16 atoms, 36 k-points): from 11 s to 19 s (spin-polarised) on 4 vCPUs (AMD EPYC), summing to 47 s.", "Our DFT code, r²SCAN+rVV10 relaxation, 3 runs (16 atoms): from 16 s (36 k-points, 4 steps) to 22 s (36 k-points, 7 steps) on 4 vCPUs (AMD EPYC), summing to 59 s.", "Our DFT code, r²SCAN+rVV10 relaxation (16 atoms, 150 k-points, 2 steps): 10 s on 16 vCPUs (AMD EPYC).", "Our DFT code, r²SCAN+rVV10 single point with band energies (16 atoms, 36 k-points, bands at 45 k-points): 10 s on 16 vCPUs (AMD EPYC).", "Our DFT code, r²SCAN+rVV10 single point with band energies (16 atoms, 36 k-points, bands at 21 k-points): 22 s on 4 vCPUs (AMD EPYC).", "Our DFT code, r²SCAN+rVV10+SOC single point with band energies, 2 runs (16 atoms, 36 k-points): 12 s (bands at 12 k-points) and 13 s (with a search for the band edges over many further k-points) on 16 vCPUs (AMD EPYC).", "Together these used 21 vCPU-minutes."]}}